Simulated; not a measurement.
{"formula": "C13H12Cl2FeN3O3", "space_group": "P-1", "property": "relaxed structure and formation energy", "method": {"name": "r²SCAN+rVV10", "program": "dft", "known_error": "On molecular and organic crystals with hydrogen in our tests, none with a Hubbard U, it put 14 formation energies 0.1 eV per atom below their measured enthalpies, and made volumes 5% too small, on average. Its competing phases and elements may have used any of our builds. Put on one zero, their energies agreed within 0.13 meV per atom in nine of ten, but about one magnetic run in fifty ended in another state."}, "notes": ["The hull is built from a list of measured and predicted phases of these elements, in the same method. Most of those were relaxed by a learned potential and then loosely by DFT, which in a few left the potential's cell as it was.", "In our tests the cohesive energies of 22 transition metals missed by 0.4 eV per atom on average, and a compound carries its elements' errors in proportion.", "The formation energy leaves out zero-point energy, which matters with so much hydrogen.", "The cohesive energy is relative to free atoms, and not to free molecules.", "An organic compound can lie far above the hull and still keep, since its bonds change only over high barriers.", "The groups are judged by their atoms' distances, and leave out bonds to metals.", "A label such as N1 counts that element's sites, in the structure's order.", "Our list of phases has no other structure of this formula, so none was compared.", "Without a U, the gap in r²SCAN+rVV10 of a compound with moments on an open d shell can be several times too narrow.", "r²SCAN+rVV10 can choose the wrong magnetic order, or give one to a crystal that really has none."], "values": {"formation_energy_eV_per_atom": -0.303, "energy_above_hull_meV_per_atom": 240, "cohesive_energy_eV_per_atom": 4.97, "band_gap_eV": 1.57, "gap_is_direct": true, "least_direct_gap_eV": 1.57, "density_g_per_cm3": 1.78, "volume_Å3_per_atom": 10.54, "magnetic_order": "antiferromagnetic", "kind_of_order_is_decided_in_this_method": true, "net_moment_μB_per_formula_unit": 0.0, "covalent_groups_of_non_metals_per_formula_unit": {"C12H8N3O2": 1, "CH4O": 1}, "dimensions_of_bonding": 0, "is_polar": false, "nearest_neighbours_Å": {"H–O": 0.98, "H–C": 1.08, "C–O": 1.23, "N–C": 1.33, "N–Fe": 2.09, "Fe–Cl": 2.26}, "neighbours": {"N1, N2 and N3": "2 C at 1.33 to 1.37 Å (119 to 123° apart) and 1 Fe at 2.09 to 2.13 Å", "H1, H2, H3, H4, H5, H6, H7, H8, H10, H11 and H12": "1 C at 1.08 to 1.09 Å", "H9": "1 O at 0.98 Å, facing 1 O at 1.77 Å (O–H···O 148°)", "Fe": "3 N (1 at 2.09, 1 at 2.11 and 1 at 2.13 Å), 1 O at 2.23 Å and 2 Cl at 2.26 and 2.29 Å [FeN₃OCl₂ octahedron, angles 77 to 105°]", "C1, C3, C4, C10, C12 and C13": "1 H at 1.08 Å and 2 C at 1.38 to 1.39 Å (C–C–C 118 to 119°)", "C2 and C7": "1 H at 1.08 Å, 1 N at 1.33 to 1.34 Å and 1 C at 1.39 Å (N–C–C 122°)", "C5 and C9": "1 N at 1.34 to 1.35 Å and 2 C at 1.38 to 1.50 Å", "C6 and C8": "1 O at 1.23 Å, 1 N at 1.36 to 1.37 Å and 1 C at 1.50 Å", "C11": "3 H at 1.09 Å and 1 O at 1.43 Å", "O1 and O2": "1 C at 1.23 Å", "O3": "1 H at 0.98 Å, 1 C at 1.43 Å and 1 Fe at 2.23 Å (C–O–Fe 123°)", "Cl1 and Cl2": "1 Fe at 2.26 to 2.29 Å"}, "lowest_mixture_of_other_formulas": [{"formula": "C", "share_of_atoms": 0.368}, {"formula": "NH4Cl", "space_group": "P-43m", "share_of_atoms": 0.353, "formation_energy_eV_per_atom": -0.706, "structure_is_from": "the Materials Project"}, {"formula": "(NH4)2CO3·H2O", "space_group": "Pnma", "share_of_atoms": 0.125, "formation_energy_eV_per_atom": -0.855, "structure_is_from": "OQMD"}, {"formula": "NH4CH2O2N", "space_group": "Ibam", "share_of_atoms": 0.081, "formation_energy_eV_per_atom": -0.731, "structure_is_from": "the Materials Project"}, {"formula": "Fe2O3", "space_group": "R-3c", "share_of_atoms": 0.073, "formation_energy_eV_per_atom": -1.735, "structure_is_from": "the Materials Project"}], "energy_above_that_mixture_meV_per_atom": 240}, "structure": {"cell": {"a": 8.276, "b": 8.377, "c": 11.613, "alpha": 101.52, "beta": 96.61, "gamma": 111.78}, "sites": [["N", "2i", 0.1258, 0.027, 0.3088], ["N", "2i", 0.2702, 0.8347, 0.3967], ["N", "2i", 0.2825, 0.6155, 0.207], ["H", "2i", 0.0017, 0.069, 0.1604], ["H", "2i", 0.0494, 0.6775, 0.7204], ["H", "2i", 0.0592, 0.4161, 0.5048], ["H", "2i", 0.2058, 0.2489, 0.5977], ["H", "2i", 0.2173, 0.5216, 0.0221], ["H", "2i", 0.3554, 0.304, 0.0182], ["H", "2i", 0.3758, 0.1186, 0.8213], ["H", "2i", 0.3432, 0.912, 0.8553], ["H", "2i", 0.5218, 0.0254, 0.3128], ["H", "2i", 0.4705, 0.8916, 0.0615], ["H", "2i", 0.5021, 0.2849, 0.2145], ["H", "2i", 0.4977, 0.4804, 0.404], ["Fe", "2i", 0.1692, 0.805, 0.2167], ["C", "2i", 0.0163, 0.2546, 0.3246], ["C", "2i", 0.0439, 0.1136, 0.2574], ["C", "2i", 0.0766, 0.3065, 0.4484], ["C", "2i", 0.1604, 0.2157, 0.5015], ["C", "2i", 0.1819, 0.076, 0.4285], ["C", "2i", 0.2664, 0.9699, 0.4814], ["C", "2i", 0.2824, 0.5097, 0.1045], ["C", "2i", 0.3469, 0.7234, 0.4237], ["C", "2i", 0.358, 0.6046, 0.3125], ["C", "2i", 0.3608, 0.389, 0.1034], ["C", "2i", 0.4429, 0.0385, 0.8504], ["C", "2i", 0.4397, 0.4882, 0.3181], ["C", "2i", 0.4419, 0.3791, 0.2116], ["O", "2i", 0.3233, 0.0125, 0.5906], ["O", "2i", 0.4019, 0.7146, 0.5238], ["O", "2i", 0.4488, 0.9928, 0.2317], ["Cl", "2i", 0.1094, 0.3995, 0.7882], ["Cl", "2i", 0.1231, 0.8299, 0.0272]], "relaxed_in": "r²SCAN+rVV10", "before_relaxation": {"source": "a measured one from the Crystallography Open Database", "space_group": "P-1", "cell": {"a": 8.37, "b": 8.521, "c": 11.757, "alpha": 101.53, "beta": 97.52, "gamma": 109.96}, "sites": [["N", "2i", 0.1293, 0.0291, 0.3043], ["N", "2i", 0.2718, 0.8386, 0.395], ["N", "2i", 0.2841, 0.6191, 0.2087], ["H", "2i", 0.025, 0.085, 0.171], ["H", "2i", 0.034, 0.695, 0.729], ["H", "2i", 0.053, 0.395, 0.482], ["H", "2i", 0.182, 0.236, 0.576], ["H", "2i", 0.229, 0.521, 0.04], ["H", "2i", 0.355, 0.312, 0.032], ["H", "2i", 0.362, 0.083, 0.81], ["H", "2i", 0.37, 0.92, 0.858], ["H", "2i", 0.492, 0.016, 0.29], ["H", "2i", 0.493, 0.913, 0.074], ["H", "2i", 0.495, 0.307, 0.218], ["H", "2i", 0.497, 0.496, 0.397], ["Fe", "2i", 0.1736, 0.8093, 0.217], ["C", "2i", 0.02, 0.2541, 0.3151], ["C", "2i", 0.0505, 0.1172, 0.2509], ["C", "2i", 0.0703, 0.3007, 0.4372], ["C", "2i", 0.1513, 0.2105, 0.4932], ["C", "2i", 0.1779, 0.0755, 0.4235], ["C", "2i", 0.2636, 0.9699, 0.4783], ["C", "2i", 0.2835, 0.5119, 0.1083], ["C", "2i", 0.351, 0.7302, 0.4238], ["C", "2i", 0.3619, 0.6106, 0.3139], ["C", "2i", 0.364, 0.3939, 0.11], ["C", "2i", 0.4437, 0.0368, 0.8469], ["C", "2i", 0.4448, 0.4965, 0.3204], ["C", "2i", 0.4462, 0.3882, 0.2174], ["O", "2i", 0.3151, 0.0097, 0.5862], ["O", "2i", 0.4078, 0.7231, 0.5227], ["O", "2i", 0.4461, 0.989, 0.232], ["Cl", "2i", 0.0994, 0.3806, 0.7884], ["Cl", "2i", 0.1285, 0.8259, 0.0271]]}}, "measured": ["Measured at 223 K: a = 8.370 Å, b = 8.521 Å, c = 11.757 Å, α = 101.53°, β = 97.52° and γ = 109.96° (Kajiwara and Ito, Acta Crystallographica C, 2000; COD 2010546). The relaxed volume is 5.0% smaller. In the measured cell, the relaxed fractional coordinates put every atom but H within 0.16 Å of its measured place, and every H within 0.32 Å. A measured place of H is often rough, above all where it was found with X-rays, which hardly see H and put it too near the atom that it is bonded to."], "notes_on_the_results": {"notes": ["DFT reaches this structure both by itself and after a learned potential has taken the relaxation's first steps. No distortion of lower symmetry was looked for, except any that an order of spins or orbitals brings, so the crystal may be unstable against one.", "The strongest bonds, judged by their lengths, form separate FeC₁₃O₃N₃H₁₂Cl₂ groups, and the shortest contact between those is H–O at 1.77 Å. Between atoms other than H it is O–O at 2.65 Å.", "The formation energy is relative to N₂ molecules, H₂ molecules, ferromagnetic bcc Fe, graphite, O₂ molecules and Cl₂ molecules.", "The band gap is direct, at the zone-boundary point k = (0.5, −0.5, 0.5). The valence bands are as high at Γ, to within 0.01 eV. Here k is in the reciprocal axes of the conventional cell."]}, "run_times": {"relaxation_and_ground_state": ["The learned potential PET-OMat, first guess at the structure, which DFT may not use (68 atoms): 27 s on 4 vCPUs (Intel Xeon).", "r²SCAN+rVV10 single point, 25 runs: from 7 s (68 atoms, 12 k-points, spin-polarised, light settings) to 46 s (136 atoms, 9 k-points, spin-polarised, light settings) on 16 vCPUs, summing to 8.8 min.", "r²SCAN+rVV10 relaxation, 8 runs (68 atoms): from 24 s (36 k-points, spin-polarised, 2 steps) to 5.5 min (36 k-points, spin-polarised, 15 steps) on 16 vCPUs, summing to 12 min.", "r²SCAN+rVV10 single point with band energies, 2 runs (68 atoms, 60 k-points, spin-polarised): 2.3 min (bands at 95 k-points) and 4.8 min (bands at 39 k-points) on 16 vCPUs.", "Together these used 7.5 vCPU-hours."]}}